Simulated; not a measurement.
{"formula": "Hf6CN2", "space_group": "P-31m", "property": "surface energy and work function", "of": {"face": "(1 0 -1 0)", "termination": "Hf2N, with Hf2C at 1.62 Å beneath it as cut"}, "method": {"name": "r²SCAN on a slab", "program": "dft", "known_error": "In our r²SCAN tests, work functions were 0.2 eV too low on average and up to 0.7 (37 faces of 16 crystals), and five elements' mean surface energies within 21% of measurement; compounds' are untested."}, "notes": ["The surface stress is rough: in our test on one face of a metal, it went from 0.8 to 1.9 N/m with the mesh and the thickness.", "The cut breaks 41.0 Hf–Hf (3.15 to 3.25 Å) and 13.7 Hf–N (2.26 Å) bonds per nm², for the two new faces together.", "The slab is bare and stoichiometric. A learned potential (PET-OMat) chose its cut and starting positions, from which r²SCAN relaxed it. A reconstruction may have been missed, and no other thickness was tried.", "The values leave out spin–orbit coupling."], "values": {"surface_energy_J_per_m2": 2.26, "work_function_eV": 3.21, "tensile_surface_stress_averaged_over_directions_N_per_m": 1.7, "outer_atoms_move_out_from_slab_middle_A": {"N": -0.22, "Hf": -0.05}}, "structure": {"cell": {"a": 5.611, "c": 5.211}, "sites": [["Hf", "6k", 0.3346, 0, 0.2445], ["C", "1a", 0, 0, 0], ["N", "2c", "1/3", "2/3", 0]], "relaxed_in": "r²SCAN", "starting_structure": "a calculated one from the Alexandria database", "slab": {"atoms": 27, "thickness_A": 14.6, "surface_cell": {"a": 5.21, "b": 5.61, "gamma": 90.0}}}, "ground_state": {"method": "r²SCAN", "program": "dft", "energy_above_hull_meV_per_atom": 19, "magnetic_order": "none"}, "run_times": {"this_property": ["The learned potential PET-OMat, first guess at the structure, which DFT may not use (9 atoms): 8 s on 4 vCPUs (Intel Xeon).", "The learned potential PET-OMat, screening and relaxations of candidate slabs, 3 runs (at most 112 atoms): from 36 s (1 face) to 2.4 min (13 faces) on 16 vCPUs, summing to 3.7 min.", "r²SCAN relaxation in a fixed cell, 2 runs (27 atoms, 49 k-points, cell with vacuum, 5 steps): 18 to 59 s each on 16 vCPUs (AMD EPYC).", "r²SCAN single point, 3 runs: from 19 s (9 atoms, 1,300 k-points) to 2.9 min (9 atoms, 1,540 k-points) on 4 vCPUs, summing to 4.1 min.", "r²SCAN single point (27 atoms, 110 k-points, cell with vacuum): 60 s on 16 vCPUs (AMD EPYC).", "r²SCAN relaxation in a fixed cell (27 atoms, 35 k-points, cell with vacuum, 6 steps): 61 s on 16 vCPUs (Intel Xeon).", "r²SCAN single point, 2 runs: 28 s (9 atoms, 1,520 k-points) and 3.2 min (27 atoms, 80 k-points, cell with vacuum) on 16 vCPUs.", "Together these used 3.1 vCPU-hours.", "These runs were for 3 cuts of its faces together."]}}